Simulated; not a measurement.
{"step": "Ru(C2H5)Cp(CO)2* + H* → Ru(C2H5)(CO)2* + CpH*", "abbreviations": {"CpH": "cyclopentadiene, C5H6", "Cp": "cyclopentadienyl, C5H5"}, "face": "Ru(10-15)", "about": "Part of a network of reactions for the thermal atomic layer deposition of Ru on itself. The slab was cut from the crystal at rev-vdW-DF2's lattice (a = 2.711, c = 4.276 Å), and is 7.2 Å thick, with its lowest 50% of atoms held. It has narrow (0001) terraces, between steps of both close-packed sorts. In rev-vdW-DF2's tests of this slab with Cl, CO and an adatom, a finer k-mesh than the energies' moved an energy of adsorption by up to 0.01 eV (0.6%), a wider cell (where the site was the same) by 0.01 eV (0.6%), and more held layers by 0.13 eV (7.0%), where the percentages are of those energies' mean size.", "method": "Plane-wave PAW DFT in our DFT code. rev-vdW-DF2 made the structures and vibrations, from starts that learned potentials proposed, and r²SCAN+rVV10, optB88-vdW and RPBE are single points on those structures. optB88-vdW is close kin to rev-vdW-DF2, so their agreement shows little, and RPBE has no dispersion, so it binds large fragments too weakly. A star marks what is adsorbed. Each fragment is alone in its cell on a clean face, where a film that grows is crowded and rough. Energies are electronic, with no zero-point energy unless they say so. The slab is Ru100, with its lowest 50 atoms held, in a cell of 1.69 nm² by 25 Å, with a dipole correction. Its k-mesh is 2×2 shifted for structures and 2×2 shifted for energies, which are extrapolated from a Gaussian smearing of 0.2 eV. Each energy had a search for lower electronic states. rev-vdW-DF2's also tested for a magnet, and the other methods have spin only where it found one. Wavenumbers are with the slab held still, so by the reduced mass the stretch of a bond to one of its atoms is too low, by up to about half where that atom is much the lighter. Reactants and products are each at their lowest found, and apart, from runs that aren't among those timed here. For a metal complex that any cycle doses, a whole silane, H2, O2, O3 and N2O, that is only among the forms in which it lands from the gas. Atoms count as bonded within 1.22 times the sum of their covalent radii plus 0.1 Å, and hollows of different stacking aren't told apart.", "search": "The learned potential PET-MAD began 64 scans, and refined the lowest. Another learned potential climbed from 32 copies of the lowest tops. DFT tried 2 of the lowest paths, and a lower one may exist. Moves between sites and conformers are taken to be faster than the step. One calculator jumped between all these structures, which is the likely cause of any warning on its trajectory's energy.", "known_errors": ["Against 15 barriers of small molecules on Ru, Rh, Ir and NiAl, derived from measurements (three are those of functionals that match molecular beams, one of them RPBE), the mean absolute error was 0.41 eV (46% of the mean size) in rev-vdW-DF2, 0.50 (55%) in r²SCAN+rVV10, 0.35 (39%) in optB88-vdW and 0.16 (18%) in RPBE. On average rev-vdW-DF2 put the 7 from the gas 0.56 eV (77%) too low, the 5 splittings on the surface 0.29 eV (31%) too low and the 3 recombinations 0.28 eV (22%) too high. In rev-vdW-DF2, 29 differences between them of over 0.2 eV (0.87 on average) were 58% off, and 86% had the right sign. So rev-vdW-DF2 missed our pass mark (0.2 eV and 25%, with differences under 50% off and 85% right in sign). RPBE met it. Trends between faces are barely tested. No measured case had a halogen, a precursor or a large ligand, or was on Mo or a silicide.", "In all 26 whole reactions that were checked against tabulated enthalpies (of metal halides, carbonyls and RuO₄), all four methods put the way from the gaseous precursor to the film too far uphill, by a mean 1.6 to 1.9 eV a molecule (47% to 57% of the mean size). Their spread doesn't show this error, and how it's shared among the steps is unknown.", "A random 162 steps were searched again on PET-MAD alone, about three times as hard and from another seed. In rev-vdW-DF2 its top was over 0.1 eV lower (about 14% of a typical barrier) in 24, and that much higher in 11. Only 10 of the lower ones were converged saddles that lead to the products, and those were at most 0.5 eV lower.", "As a test of the program alone, VASP made r²SCAN+rVV10 single points on the same structures for 1099 steps of smaller fragments without spin. Its barriers differed from our DFT code's by a mean 0.004 eV (0.6% of their mean size), and by at most 0.03."], "outcome": "On the lowest proposed path DFT couldn't converge this step's saddle, so the barrier is only an estimate, which may be too high or too low. The top is no stationary point: DFT relaxed it with its reacting coordinates held where PET-MAD's path was highest, and with springs on any other bond within the adsorbate that was about to part. Its distances from the slab were held too, as a first relaxation slid away from that point or was otherwise unsound. ", "reaction_energy_eV": {"r²SCAN+rVV10": -1.54, "optB88-vdW": -1.43, "RPBE": -1.69, "signs": "agree"}, "in_rev-vdW-DF2": {"apart": {"Ru(C2H5)Cp(CO)2*": "Ru to 4 Ru; C to 1 Ru (×4); O to 1 Ru (×2); C to 3 Ru", "H*": "H to 2 Ru", "Ru(C2H5)(CO)2*": "Ru to 5 Ru; C to 1 Ru (×3); O to 1 Ru", "CpH*": "C to 1 Ru (×4)"}, "at_the_top": {"bonds_to_the_slab_Å": {"Ru1–Ru(s)": [2.56, 2.65, 3.11], "C9–Ru(s)": [2.23], "C17–Ru(s)": [2.21, 2.44], "H18–Ru(s)": [2.0], "C19–Ru(s)": [2.06, 2.35], "O20–Ru(s)": [2.19], "C21–Ru(s)": [2.01], "O22–Ru(s)": [2.09], "H23–Ru(s)": [1.85]}, "own_bonds_Å": {"Ru1–C2": 2.11, "C2–C5": 1.51, "C9–C11": 1.43, "C11–C13": 1.41, "C13–C15": 1.4, "C9–C17": 1.46, "C15–C17": 1.44, "C17–H18": 1.14, "Ru1–C19": 1.97, "C19–O20": 1.24, "Ru1–C21": 1.96, "C21–O22": 1.24, "Ru1–H23": 1.84}, "bader_charge_e": -1.26, "bader_charges_e": {"Ru1": 0.54, "C2": -0.15, "C5": 0.04, "C9": -0.14, "C11": -0.04, "C13": -0.04, "C15": -0.03, "C17": -0.23, "C19": 0.48, "O20": -1.09, "C21": 0.51, "O22": -1.12}, "work_function_eV": {"clean": 4.87, "with_it": 4.6}, "d_band_centre_of_the_bonded_atoms_when_clean_eV": -1.37, "largest_move_of_a_slab_atom_Å": 0.28, "wavenumbers_cm-1": "66i 26i 36 63 86 96 98 109 119 140 165 171 175 239 260 272 284 298 313 349 407 417 451 475 484 533 553 579 670 731 735 781 796 806 835 844 877 907 930 986 1008 1018 1031 1054 1090 1113 1193 1198 1226 1281 1318 1341 1375 1387 1415 1415 1426 1446 1478 2545 2875 2879 2929 2942 2987 3005 3109 3125 3134", "structure_Å": "Ru1 0.00 0.00 1.63; C2 0.47 1.28 3.24; H3 -0.41 1.12 3.88; H4 1.34 0.72 3.64; C5 0.79 2.76 3.14; H6 1.66 2.94 2.48; H7 -0.06 3.33 2.74; H8 1.05 3.18 4.13; C9 -1.34 -3.82 1.58; H10 -2.15 -4.38 1.09; C11 -1.57 -2.88 2.63; H12 -2.51 -2.35 2.79; C13 -0.44 -2.86 3.47; H14 -0.32 -2.24 4.36; C15 0.53 -3.71 2.94; H16 1.53 -3.88 3.34; C17 0.01 -4.34 1.75; H18 0.20 -5.46 1.63; C19 -1.66 1.04 1.46; O20 -2.32 1.96 1.96; C21 1.80 0.36 0.95; O22 2.86 0.79 1.43; H23 -1.03 -1.47 1.23; Ru(s) 1.05 -0.34 -0.77; Ru(s) -1.84 -0.23 -0.14; Ru(s) -0.28 -2.64 0.02; Ru(s) 1.03 -4.92 -0.12; Ru(s) -2.91 2.23 -0.13; Ru(s) 4.28 1.43 0.03"}}, "notes": ["Whatever has over nine atoms other than H is in a wider cell than the rest. Each energy is taken against its own cell's clean slab."], "run_times": ["a search for a fragment's poses with the learned potential PET-MAD (122 atoms): 2,779 s on 16 vCPUs (AMD EPYC).", "a search for a step's saddles with the learned potential PET-MAD (123 atoms): 6,637 s on 16 vCPUs (AMD EPYC).", "rev-vdW-DF2 search for a saddle and its ends in our DFT code, with the learned potential PET-MAD choosing the steps (123 atoms): 19,189 s on 16 vCPUs (Intel Xeon).", "rev-vdW-DF2 relaxation of a slab in our DFT code (100 atoms): 60 s on 16 vCPUs (AMD EPYC).", "rev-vdW-DF2 single point on a slab in our DFT code, with a search for lower electronic states, 3 runs (100 to 123 atoms): 44 to 722 s each on 16 vCPUs (AMD EPYC).", "r²SCAN+rVV10 single point on a slab in our DFT code, with a search for lower electronic states, 2 runs (100 to 123 atoms): 226 to 670 s each on 16 vCPUs (AMD EPYC, Intel Xeon).", "optB88-vdW single point on a slab in our DFT code, with a search for lower electronic states, 2 runs (100 to 123 atoms): 54 to 104 s each on 16 vCPUs (AMD EPYC).", "RPBE single point on a slab in our DFT code, with a search for lower electronic states, 2 runs (100 to 123 atoms): 59 to 61 s each on 16 vCPUs (AMD EPYC, Intel Xeon).", "searches for saddles and their ends with a learned potential, and not DFT (123 atoms): 60 s on one shared H100.", "rev-vdW-DF2 relaxation of a held top in our DFT code, with the learned potential PET-MAD choosing the steps (123 atoms): 464 s on 16 vCPUs (Intel Xeon).", "rev-vdW-DF2 force constants of an adsorbate by finite differences in our DFT code, 4 runs (123 atoms): 1,648 to 2,455 s each on 16 vCPUs (AMD EPYC, Intel Xeon)."]}